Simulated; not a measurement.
{"formula": "Pu2BrCl4", "space_group": "R-3m", "property": "relaxed structure and formation energy", "method": {"name": "r²SCAN+rVV10", "program": "dft", "known_error": "On compounds of Pa to Cm in our tests, with or without rVV10, it missed over 50 measured formation enthalpies by 0.07 to 0.08 eV per atom and 147 volumes by 2.2% on average."}, "notes": ["A learned potential took the relaxation's first steps, and DFT finished it. No distortion of lower symmetry was looked for, except any that an order of spins or orbitals brings, so the crystal may be unstable against one.", "The values with spin–orbit coupling rest on a further run, with no atom moved and the spins started along c. All the others leave it out. With Pa to Cm we haven't tested the coupling's effect on the formation energy against measurement, and it can differ much between functionals and between programs.", "The hull is built from a list of measured and predicted phases of these elements, in the same method. Most of those were relaxed by a learned potential and then loosely by DFT, which in a few left the potential's cell as it was.", "In our tests the cohesive energies of Th to Cm missed by up to 1 eV per atom.", "The density takes Pu's mass number as 244.", "A label such as Cl1 counts that element's sites, in the structure's order.", "The formation energy is relative to distorted δ-Pu (not its usual form, antiferromagnetic in r²SCAN+rVV10, unlike the real metal), solid Br₂ and Cl₂ molecules.", "Our list of phases has no other structure of this formula, so none was compared.", "A partly filled 5f shell has several states in r²SCAN, and a calculation can end in one that is up to 0.1 eV per atom above the lowest, with another gap and another ranking of the magnetic orders. In our tests, r²SCAN's volumes for metals with moments on plutonium ran from 6% too small to 10% too large. In our tests, r²SCAN put plutonium's dihalides, Pu₂Cl₅ and Pu₂Br₅ 50 to 150 meV per atom below mixtures of the metal and the trihalide. That is doubtful, since a study of the phase diagram of Pu and PuCl₃ found no lower chloride (Los Alamos report LADC-5728).", "The moments on plutonium are the spins alone, without the orbital moment, which opposes the spin and is usually as large or larger. The real moments on plutonium, and their order, may be quite different, and in many such metals they vanish. With five 5f electrons plutonium's real moment is about 1 μB at most, and with six it is zero, so a larger spin here doesn't mean a larger real moment.", "Plutonium has no stable isotope, so this crystal is radioactive.", "Without a U, r²SCAN+rVV10 can turn an insulating oxide or halide with moments into a metal.", "r²SCAN+rVV10 can give a metal moments that are too large, or that the real one lacks, and can choose the wrong order."], "caution": "Some of these results are doubtful; see the notes after them.", "values": {"formation_energy_eV_per_atom": -2.326, "energy_above_hull_meV_per_atom": 65, "cohesive_energy_eV_per_atom": 4.35, "band_gap_eV": 0.0, "states_at_fermi_level_per_eV_per_atom": 1.15, "unenhanced_sommerfeld_coefficient_mJ_per_K2_per_mol_of_atoms": 2.71, "density_g_per_cm3": 5.85, "volume_Å3_per_atom": 28.81, "magnetic_order": "ferromagnetic", "kind_of_order_is_decided_in_this_method": false, "net_moment_μB_per_formula_unit": 11.0, "formation_energy_with_spin_orbit_eV_per_atom": -2.257, "band_gap_with_spin_orbit_eV": 0.0, "states_at_fermi_level_with_spin_orbit_per_eV_per_atom": 1.22, "dimensions_of_bonding": 3, "is_polar": false, "nearest_neighbours_Å": {"Pu–Cl": 2.88, "Pu–Br": 2.89}, "neighbours": {"Pu": "7 Cl (3 at 2.88, 1 at 2.93 and 3 at 3.01 Å) and 1 Br at 2.89 Å [PuCl₇Br cube]", "Br": "2 Pu at 2.89 Å (180° apart)", "Cl1": "4 Pu (1 at 2.93 and 3 at 3.01 Å)", "Cl2": "3 Pu at 2.88 Å"}, "lowest_mixture_of_other_formulas": [{"formula": "Pu2Cl5", "space_group": "C2/c", "share_of_atoms": 0.8, "formation_energy_eV_per_atom": -2.505, "structure_is_from": "OQMD"}, {"formula": "Pu2Br5", "space_group": "P2_1/m", "share_of_atoms": 0.2, "formation_energy_eV_per_atom": -1.935, "structure_is_by_analogy": true}], "energy_above_that_mixture_meV_per_atom": 65}, "structure": {"cell": {"a": 4.879, "c": 29.343}, "sites": [["Pu", "6c", 0, 0, 0.0985], ["Br", "3a", 0, 0, 0], ["Cl", "6c", 0, 0, 0.1984], ["Cl", "6c", 0, 0, 0.4115]], "relaxed_in": "r²SCAN+rVV10", "before_relaxation": {"source": "a calculated one from the Alexandria database", "space_group": "R-3m", "cell": {"a": 4.904, "c": 29.524}, "sites": [["Pu", "6c", 0, 0, 0.0983], ["Br", "3a", 0, 0, 0], ["Cl", "6c", 0, 0, 0.1985], ["Cl", "6c", 0, 0, 0.4116]]}}, "notes_on_the_results": {"notes": ["The states at the Fermi level are averaged over about 0.1 eV. Its bands overlap so little that this average may be what gives it most of them, so they and the Sommerfeld coefficient are only rough.", "Through its 1 Br and 7 Cl, Pu shares edges with 9 Pu, and a corner with 1 Pu.", "The magnetic order is undecided, since the lowest states are too close to rank with confidence.", "Any gap is under 0.05 eV, as the valence and conduction bands touch or nearly do. DFT can miss strong correlation in the 5f bands of plutonium, so the real states at the Fermi level may be quite different."]}, "run_times": {"relaxation_and_ground_state": ["The learned potential PET-OMat, first guess at the structure, which DFT may not use (7 atoms): 12 s on 4 vCPUs (AMD EPYC).", "r²SCAN+rVV10 single point, 7 runs (7 atoms, spin-polarised): from 39 s (50 k-points) to 2.4 min (100 k-points, light settings) on 4 vCPUs (Intel Xeon), summing to 9.2 min.", "r²SCAN+rVV10 single point, 19 runs (spin-polarised): from 16 s (14 atoms, 98 k-points, light settings) to 2.8 min (14 atoms, 200 k-points) on 16 vCPUs (Intel Xeon), summing to 19 min.", "r²SCAN+rVV10 relaxation, 5 runs (spin-polarised): from 53 s (7 atoms, 242 k-points, 5 steps) to 8.5 min (7 atoms, 192 k-points, 7 steps) on 16 vCPUs (Intel Xeon), summing to 21 min.", "r²SCAN+rVV10 relaxation, stopped by an error (7 atoms, 192 k-points, spin-polarised): 2.1 min on 16 vCPUs (Intel Xeon).", "r²SCAN+rVV10 single point with band energies, 2 runs (7 atoms, 500 k-points, spin-polarised): 5.0 min (bands at 324 k-points) and 5.4 min (bands at 23 k-points) on 16 vCPUs (Intel Xeon).", "r²SCAN+rVV10 single point with density of states (7 atoms, 100 k-points, 800-point k-mesh for the density of states, spin-polarised): 42 s on 16 vCPUs (Intel Xeon).", "r²SCAN+rVV10+SOC single point with density of states (7 atoms, 100 k-points, 800-point k-mesh for the density of states): 3.7 min on 16 vCPUs (Intel Xeon).", "Together these used 16 vCPU-hours."]}}